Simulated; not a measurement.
{"formula": "KNpF6", "space_group": "P-31c", "property": "relaxed structure and formation energy", "method": {"name": "r²SCAN", "program": "dft", "known_error": "On compounds of Pa to Cm in our tests, with or without rVV10, it missed over 50 measured formation enthalpies by 0.07 to 0.08 eV per atom and 147 volumes by 2.2% on average."}, "notes": ["The values with spin–orbit coupling rest on a further run, with no atom moved and the spins started along c. All the others leave it out. With Pa to Cm we haven't tested the coupling's effect on the formation energy against measurement, and it can differ much between functionals and between programs.", "The hull is built from a list of measured and predicted phases of these elements, in the same method. Most of those were relaxed by a learned potential and then loosely by DFT, which in a few left the potential's cell as it was.", "In our tests the cohesive energies of Th to Cm missed by up to 1 eV per atom.", "The formation energy is relative to bcc K, α-Np and F₂ molecules.", "A partly filled 5f shell has several states in r²SCAN, and a calculation can end in one that is up to 0.1 eV per atom above the lowest, with another gap and another ranking of the magnetic orders.", "The moments on neptunium are the spins alone, without the orbital moment, which opposes the spin and is usually as large or larger. The real moments on neptunium, and their order, may be quite different, or they may vanish.", "Neptunium has no stable isotope, so this crystal is radioactive.", "With spin–orbit coupling a gap in r²SCAN is usually too narrow, so it needn't be nearer the real one than the gap without.", "r²SCAN can choose the wrong magnetic order, or give one to a crystal that really has none."], "caution": "Some of these results are doubtful; see the notes after them.", "structure": {"cell": {"a": 5.459, "c": 12.385}, "sites": [["K", "2c", "1/3", "2/3", 0.25], ["Np", "2b", 0, 0, 0], ["F", "12i", 0.004, 0.3027, 0.1018]], "relaxed_in": "r²SCAN", "before_relaxation": {"source": "a calculated one from the Alexandria database", "space_group": "P-31c", "cell": {"a": 5.881, "c": 11.763}, "sites": [["K", "2c", "1/3", "2/3", 0.25], ["Np", "2b", 0, 0, 0], ["F", "12i", 0.0159, 0.2933, 0.1042]]}}, "values": {"formation_energy_eV_per_atom": -3.521, "energy_above_hull_meV_per_atom": 2, "cohesive_energy_eV_per_atom": 4.83, "band_gap_eV": 1.36, "gap_is_direct": true, "least_direct_gap_eV": 1.36, "density_g_per_cm3": 4.05, "volume_Å3_per_atom": 19.98, "magnetic_order": "ferromagnetic", "kind_of_order_is_decided_in_this_method": false, "net_moment_μB_per_formula_unit": 2.0, "formation_energy_with_spin_orbit_eV_per_atom": -3.539, "band_gap_with_spin_orbit_eV": 1.09, "dimensions_of_bonding": 3, "is_polar": false, "nearest_neighbours_Å": {"Np–F": 2.07, "K–F": 2.64}, "neighbours": {"K": "6 F at 2.64 Å [KF₆ octahedron, angles 77 to 108°]", "Np": "6 F at 2.07 Å [NpF₆ octahedron, angles 87 to 93°]", "F": "1 Np at 2.07 Å and 1 K at 2.64 Å"}, "lowest_mixture_of_other_formulas": [{"formula": "K2NpF7", "space_group": "P2_1/c", "share_of_atoms": 0.536, "formation_energy_eV_per_atom": -3.473, "structure_is_by_analogy": true}, {"formula": "NpF6", "space_group": "Pnma", "share_of_atoms": 0.25, "formation_energy_eV_per_atom": -3.303, "structure_is_from": "the Materials Project"}, {"formula": "KNp2F9", "space_group": "Pnma", "share_of_atoms": 0.214, "formation_energy_eV_per_atom": -3.905, "structure_is_from": "the Materials Project"}], "energy_above_that_mixture_meV_per_atom": 2}, "notes_on_the_results": {"notes": ["DFT reaches this structure both by itself and after a learned potential has taken the relaxation's first steps. No distortion of lower symmetry was looked for, except any that an order of spins or orbitals brings, so the crystal may be unstable against one.", "The lowest orders that were compared lie within 1 meV per magnetic atom of each other, so in this method the crystal would order only below about 10 K, if at all, unless other pairs of spins couple more strongly.", "Another structure of this formula, one from Alexandria in space group P-31c too, lies 4 meV per atom above the crystal, which counts as a tie, and its volume is about 16% larger.", "The magnetic order is undecided, since the lowest states are too close to rank with confidence.", "The band gap is direct, at a point near k = (0.67, −0.33, 0.17). Both edges of the gap belong to the majority spin. The conduction bands are as low at M, to within 0.01 eV. r²SCAN puts the filled 5f levels of neptunium too high and the empty ones too low, so the real gap may be much wider than r²SCAN's, as it was by 1.5 to 2 eV in our tests of three dioxides. Here k is in the reciprocal axes of the conventional cell.", "A run with spin–orbit coupling can settle in several states, so it was started both afresh and from the saved density of a run without the coupling. The start from the density gives the values with the coupling, since it ended 226 meV per Np atom below the fresh start, which had a gap of 0.21 eV. These starts can't rule out a still lower state. Each run that read the density was on the DFT code, and its time includes a repeat of the run that saved it."]}, "run_times": {"relaxation_and_ground_state": ["The learned potential PET-OMat, first guess at the structure, which DFT may not use (16 atoms): 10 s on 4 vCPUs (AMD EPYC).", "r²SCAN single point, 8 runs: from 15 s (16 atoms, 32 k-points, light settings) to 79 s (16 atoms, 100 k-points, spin-polarised, light settings) on 4 vCPUs (Intel Xeon), summing to 7.2 min.", "r²SCAN single point, 26 runs (spin-polarised): from 8 s (16 atoms, 108 k-points, light settings) to 1.9 min (32 atoms, 54 k-points, light settings) on 16 vCPUs, summing to 16 min.", "r²SCAN relaxation, 7 runs (16 atoms, spin-polarised): from 29 s (48 k-points, 2 steps) to 1.9 min (32 k-points, 17 steps) on 16 vCPUs (Intel Xeon), summing to 6.7 min.", "r²SCAN single point with band energies, 2 runs (16 atoms, 150 k-points, spin-polarised): 32 s (bands at 38 k-points) and 53 s (bands at 20 k-points) on 16 vCPUs (Intel Xeon).", "r²SCAN single point with band energies (16 atoms, 32 k-points, bands at 13 k-points, spin-polarised): 74 s on 4 vCPUs (Intel Xeon).", "r²SCAN+SOC single point with band energies, 2 runs (16 atoms, 32 k-points): 2.2 min (bands at 13 k-points) and 6.4 min (with a search for the band edges over many further k-points) on 16 vCPUs.", "r²SCAN+SOC single point with band energies, 2 runs (16 atoms, 32 k-points): 5.6 min (bands at 13 k-points) and 17 min (with a search for the band edges over many further k-points) on 4 vCPUs (Intel Xeon).", "Together these used 11 vCPU-hours."]}}